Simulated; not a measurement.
{"formula": "La3Co2Si3", "space_group": "P2_1/m", "property": "magnetic ground state among collinear orders", "method": {"name": "r²SCAN", "program": "dft", "known_error": "On metals of V to Ni other than oxides and halides in our tests, it told rightly whether a magnet has a net moment or is an antiferromagnet in 82 of 96, made strong magnets' net moments 14% too large on average, and gave moments to 13 of 22 that have no magnetic order. Its competing phases and elements may have used any of our builds. Put on one zero, their energies agreed within 0.13 meV per atom in nine of ten, but about one magnetic run in fifty ended in another state."}, "notes": ["The moments are spins alone, and a site's is that within a sphere whose radius is about 0.4 of its atom's shortest bond.", "r²SCAN puts the magnetic metals Cr, Fe and Co too low in energy beside many of their compounds, so one that has been made can seem unstable, most of all where that element is among its competing phases.", "Plain r²SCAN's moments in the antiferromagnetic metals that we tested were about right where the measured ones are large, but 1 to 2 μB too high where those are about 2 μB or less. Plain r²SCAN also gives moments, small or large, to many metals that have no magnetic order."], "caution": "Some of these results are doubtful; see the notes after them.", "values": {"magnetic_order": "antiferromagnetic", "kind_of_order_is_decided_in_this_method": true, "net_moment_μB_per_formula_unit": 0.0, "site_moments_μB": {"Co": [1.0, -1.0]}, "list_of_orders": [{"order": "the ground state's order (spins opposed in half of the Co–Co pairs at 3.46 Å and none at 4.38 Å)", "energy_meV_per_magnetic_atom": -15.7}, {"order": "parallel spins", "energy_meV_per_magnetic_atom": 0}, {"order": "spins opposed in none of the Co–Co pairs at 3.46 Å and all at 4.38 Å (0.8 μB on Co)", "energy_meV_per_magnetic_atom": 19.3}, {"order": "spins opposed in all of the Co–Co pairs at 3.46 Å and none at 4.38 Å (0.6 μB on Co)", "energy_meV_per_magnetic_atom": 23}]}, "structure": {"cell": {"a": 4.129, "b": 14.243, "c": 6.072, "beta": 106.84}, "sites": [["La", "2e", 0.0988, 0.25, 0.2723], ["La", "4f", 0.4072, 0.1052, 0.8549], ["Co", "4f", 0.3328, 0.5963, 0.5383], ["Si", "2e", 0.7862, 0.25, 0.6522], ["Si", "4f", 0.1225, 0.04, 0.3389]], "relaxed_in": "r²SCAN", "starting_structure": "a guess, made by putting other elements into another crystal's structure, and relaxing or resizing it with learned potentials"}, "ground_state": {"method": "r²SCAN", "program": "dft", "energy_above_hull_meV_per_atom": 106}, "notes_on_the_results": {"notes": ["By their coarse meshes of k-points, the list's energies can be several meV off.", "The crystal's relaxation began in space group Cmcm with 16 atoms in the primitive cell, and didn't keep that symmetry.", "Spins are parallel out to 3.17 Å, and opposed in all of the Co–Co pairs at 3.82 Å and in all at 4.13 Å. The spins form (1 0 −1) layers 1.6 to 2.3 Å apart, two up and two down.", "This is the lowest state found from 20 collinear starts. The list's distances and energies, per Co, are from rougher runs with fewer k-points, on one structure from earlier in the search, far from the final one. With the two compared states relaxed and with the full k-points, this state lies 61 meV per Co below parallel spins. The list leaves out further states, from +28 up.", "This order ends lower than in the list, after a relaxation that strains the crystal by up to 2.7% and shifts atoms by up to 0.26 Å."]}}